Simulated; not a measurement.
{"formula": "UTe4Br5", "space_group": "P-1", "property": "magnetic ground state among collinear orders", "method": {"name": "r²SCAN+rVV10", "program": "dft", "known_error": "On compounds of Ce, Yb and the actinides in our tests, it told rightly whether a magnet has a net moment or is an antiferromagnet in 29 of 41, and gave moments to 30 of 43 that have no magnetic order. Its competing phases and elements may have used any of our builds. Put on one zero, their energies agreed within 0.13 meV per atom in nine of ten, but about one magnetic run in fifty ended in another state."}, "notes": ["The moments are spins alone, and a site's is that within a sphere whose radius is about 0.4 of its atom's shortest bond.", "A label such as U1 counts that element's sites, in the structure's order.", "The values with spin–orbit coupling rest on a further run, with no atom moved and the spins started along c. All the others leave it out. A small change in an actinide's spin doesn't show that the coupling matters little.", "A partly filled 5f shell has several states in r²SCAN, and a calculation can end in one that is up to 0.1 eV per atom above the lowest, with another gap and another ranking of the magnetic orders.", "The moments on uranium are the spins alone, without the orbital moment, which opposes the spin and is usually as large or larger. The real moments on uranium, and their order, may be quite different, or they may vanish.", "r²SCAN puts the filled 5f levels of uranium too high and the empty ones too low, so the real gap may be much wider than r²SCAN's, as it was by 1.5 to 2 eV in our tests of three dioxides.", "With spin–orbit coupling a gap in r²SCAN+rVV10 is usually too narrow, so it needn't be nearer the real one than the gap without."], "caution": "Some of these results are doubtful; see the notes after them.", "structure": {"cell": {"a": 9.045, "b": 12.022, "c": 13.679, "alpha": 81.3, "beta": 75.89, "gamma": 78.96}, "sites": [["U", "2i", 0.0787, 0.283, 0.2608], ["U", "2i", 0.3748, 0.8057, 0.8042], ["Te", "2i", 0.0037, 0.7907, 0.1358], ["Te", "2i", 0.0023, 0.8511, 0.3132], ["Te", "2i", 0.2308, 0.3549, 0.7993], ["Te", "2i", 0.2283, 0.6746, 0.3857], ["Te", "2i", 0.3421, 0.3222, 0.5903], ["Te", "2i", 0.3815, 0.6057, 0.1967], ["Te", "2i", 0.4099, 0.8349, 0.3922], ["Te", "2i", 0.4626, 0.217, 0.8801], ["Br", "2i", -0.0052, 0.4875, 0.3602], ["Br", "2i", 0.0333, 0.8588, 0.8503], ["Br", "2i", 0.0394, 0.1332, 0.4322], ["Br", "2i", 0.1275, 0.4205, 0.0852], ["Br", "2i", 0.2633, 0.6693, 0.6846], ["Br", "2i", 0.291, 0.937, 0.9702], ["Br", "2i", 0.3408, 0.1144, 0.182], ["Br", "2i", 0.3595, 0.9739, 0.6453], ["Br", "2i", 0.3563, 0.3222, 0.3249], ["Br", "2i", 0.3764, 0.617, 0.9381]], "relaxed_in": "r²SCAN+rVV10", "starting_structure": "a measured one from the Crystallography Open Database"}, "values": {"magnetic_order": "antiferromagnetic", "kind_of_order_is_decided_in_this_method": false, "net_moment_μB_per_formula_unit": 0.0, "site_moments_μB": {"U1": [1.95, -1.95], "U2": [1.94, -1.94], "Br3": [0.05, -0.05], "Br4": [0.05, -0.05], "Br8": [0.04, -0.04], "Br10": [0.05, -0.05]}, "with_spin_orbit": {"sizes_of_spin_moments_μB": {"U": 1.84}}, "without_it_on_the_same_k_points": {"sizes_of_spin_moments_μB": {"U": 1.95}}, "list_of_orders": [{"order": "spins opposed in none of the U1–U2 pairs at 4.74 Å, all of the U1–U1 pairs at 8.43 Å, none of the U2–U2 pairs at 8.56 Å and none of the U1–U1 pairs at 8.66 Å", "energy_meV_per_magnetic_atom": -0.4}, {"order": "the ground state's order (spins opposed in none of the U1–U2 pairs at 4.74 Å, all of the U1–U1 pairs at 8.43 Å, all of the U2–U2 pairs at 8.56 Å and all of the U1–U1 pairs at 8.66 Å)", "energy_meV_per_magnetic_atom": -0.3}, {"order": "spins opposed in none of the U1–U2 pairs at 4.74 Å, all of the U1–U1 pairs at 8.43 Å, none of the U2–U2 pairs at 8.56 Å and all of the U1–U1 pairs at 8.66 Å", "energy_meV_per_magnetic_atom": -0.2}, {"order": "parallel spins", "energy_meV_per_magnetic_atom": 0}, {"order": "spins opposed in all of the U1–U2 pairs at 4.74 Å, none of the U1–U1 pairs at 8.43 Å, all of the U2–U2 pairs at 8.56 Å and none of the U1–U1 pairs at 8.66 Å", "energy_meV_per_magnetic_atom": 1.4}]}, "ground_state": {"method": "r²SCAN+rVV10", "program": "dft", "energy_above_hull_meV_per_atom": 0}, "notes_on_the_results": {"notes": ["By their coarse meshes of k-points, the list's energies can be several meV off.", "The magnetic order is undecided, since the lowest states are too close to rank with confidence. One of them has a net moment of 2.0 μB per formula unit, and the values are for another. Spins are parallel out to 4.74 Å, and opposed in all of the U1–U1 pairs at 8.43 Å and in all of the U1–U2 pairs at 8.49 Å. The spins form alternating (0 1 −2) layers, 2.4 to 3.1 Å apart.", "This is the lowest state found from 34 collinear starts. The list's distances and energies, per U, are from rougher runs with fewer k-points, on the structure relaxed from parallel spins. With the full k-points, and relaxed only where that promised a gain, this state lies 0.3 meV per U below parallel spins. Relaxing this order promised next to no gain, so its structure is the one to which the parallel start relaxed. The order that is lowest in the list has no final run to set against this one, so the pattern of the opposed spins is in doubt. The gap depends on the order: in r²SCAN+rVV10 and on the same k-points, another state, with a net moment of 2.0 μB per formula unit, has a gap that is 0.05 eV narrower. In the rougher runs, an opposed order at +1.4 meV per U has a gap in r²SCAN+rVV10 that is 0.11 eV wider than parallel spins'. The list leaves out further states, from −0.2 up.", "The ground state's band edges weren't searched for again with spin–orbit coupling, so its gap with that may be too wide."]}}